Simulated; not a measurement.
{"formula": "Cu3AuZn3", "space_group": "P-1", "property": "orbital make-up of the electronic states", "method": {"name": "r²SCAN, with Löwdin's projections of the states", "program": "our DFT code", "known_error": "In our tests on 61 crystals, our DFT code and VASP agreed within 0.05 eV on a centre and 1 point on a share nine times in ten, but another choice of orbitals often changes a share by 10 to 60% of itself, and typically moves a centre by 0.1 eV, or by 0.3 for an early metal's d and 0.7 for a metal's p."}, "notes": ["Our DFT code projects the states on free atoms' orbitals, made orthogonal by Löwdin's method, and our own script averages over energy, so counts and shares are approximate.", "A shell's centre is the mean energy of the middle 80% of its filled states, over all its element's atoms, and its marks are the means around their 10% and 90% points. Its count includes its share of the bonds, so a formally empty shell has one too.", "In our tests against measurement (in arXiv:1505.05245 and arXiv:2007.11150), r²SCAN put the d states of Zn and Cd 1.6 to 3.2 eV too high.", "Energies are from the Fermi level, and states are counted down to −12 eV, or −17 for Zn 3d. A shell may have gaps between its marks, so its centre is a mean and needn't be a level. Weight in a distant band can pull a mark far out, and the centre too.", "Densities of states are of both spins, and are converged to about 5%, except beside narrow peaks and in dips. Those at the Fermi level are averaged over about 0.1 eV, so beside a steep edge they take in its tail.", "These states are calculated without spin–orbit coupling, which would split Au 5d."], "caution": "Some of these results are doubtful; see the notes after them.", "values": {"filled_shells": {"Cu 3d": {"electrons_per_atom": 9.8, "centre_eV": -3.07, "lower_mark_eV": -4.4, "upper_mark_eV": -2.1}, "Au 5d": {"electrons_per_atom": 9.8, "centre_eV": -5.49, "lower_mark_eV": -7.4, "upper_mark_eV": -3.4}, "Zn 3d": {"electrons_per_atom": 10.0, "centre_eV": -7.86, "lower_mark_eV": -8.4, "upper_mark_eV": -7.0}}, "states_at_the_fermi_level_per_eV_per_atom": 0.28, "mean_states_per_eV_per_atom_in_ranges_from_the_fermi_level": {"−1.5 to 0 eV": 0.31, "−0.3 to 0 eV": 0.28, "0 to 0.3 eV": 0.27, "0 to 1.5 eV": 0.24}, "shares_at_the_fermi_level_percent": {"Cu 3d": 14, "Au 5d": 4, "Zn 3d": 1, "the rest": 82}, "states_at_the_fermi_level_per_eV_per_atom_of_its_element": {"Cu 3d": 0.089, "Au 5d": 0.068, "Zn 3d": 0.007}}, "structure": {"cell": {"a": 5.05, "b": 6.366, "c": 6.918, "alpha": 64.05, "beta": 70.17, "gamma": 74.42}, "sites": [["Cu", "2i", 0.0339, 0.0838, 0.1297], ["Cu", "2i", 0.2938, 0.2262, 0.7168], ["Cu", "2i", 0.4572, 0.8222, 0.9833], ["Au", "2i", 0.4008, 0.6222, 0.7216], ["Zn", "2i", 0.1229, 0.489, 0.145], ["Zn", "2i", 0.1731, 0.675, 0.4033], ["Zn", "2i", 0.2597, 0.0525, 0.4348]], "relaxed_in": "r²SCAN", "starting_structure": "a calculated one from the Alexandria database"}, "ground_state": {"method": "r²SCAN", "program": "our DFT code", "energy_above_hull_meV_per_atom": 33, "magnetic_order": "none"}, "notes_on_the_results": {"notes": ["Within 1.5 eV of the Fermi level the density of states, per eV and atom and averaged over about 0.1 eV, is highest (0.43) at the lower end of that range. Within 1.5 eV of the Fermi level it is lowest (0.18) at the upper end of that range.", "The rest of the states lies in shells that aren't named, such as most elements' outer s, or in no orbital, as between the atoms. At the Fermi level it is so large that the named shells are a poor description. Most metals' empty p shells aren't projected on, so their neighbours' counts and shares take in part of that weight."]}, "run_times": {"this_property": ["Our DFT code, r²SCAN single point with density of states (14 atoms, 336 k-points, 1,848-point k-mesh for the density of states): 1.7 min on 16 vCPUs (AMD EPYC)."]}}